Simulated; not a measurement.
{"formula": "Sc3Ni2PdSn3", "space_group": "P-62m", "property": "electric field gradients and quadrupole couplings", "method": {"name": "r²SCAN", "program": "our DFT code", "known_error": "In our tests on 74 crystals, 83 quadrupole couplings of various elements lay typically 10% from the measured ones, and within 25% four times in five, though small ones can be far off."}, "notes": ["The gradients are for atoms at rest. Vzz is the tensor's principal value of largest size. A coupling is the size of eQVzz/h, for the isotope's tabulated quadrupole moment Q (Stone, IAEA, INDC(NDS)-0833, 2021).", "Spin–orbit coupling is left out, which can move the gradients at and beside Sn. In our tests it moved some heavy elements' by next to nothing, and Bi's in Bi₂Se₃ by over half.", "The gradient at Pd is what is left of large parts that cancel. In our repeats of gradients over 0.3 × 10²¹ V/m² that passed our other checks, our DFT code's and VASP's sizes differed by over a quarter at 3 of 36 sites of Pd and 12 of 55 of Pt.", "The gradient at Ni is less sure than the known error says. In our repeats of gradients over 0.3 × 10²¹ V/m² that passed our other checks, our DFT code's and VASP's sizes differed by over a quarter at 17 of 48 sites of Ni and 12 of 44 of Ir, against 4% of all others."], "caution": "Some of these results are doubtful; see the notes after them.", "structure": {"cell": {"a": 7.274, "c": 3.599}, "sites": [["Sc", "3f", 0.396, 0, 0], ["Ni", "2d", "1/3", "2/3", 0.5], ["Pd", "1a", 0, 0, 0], ["Sn", "3g", 0.7179, 0, 0.5]], "relaxed_in": "r²SCAN", "starting_structure": "a calculated one from the Open Quantum Materials Database"}, "values": {"sites": {"Sc": {"Vzz_1e21_V_per_m2": -1.1, "asymmetry": 0.13, "Vzz_axis": "at right angles to c", "isotope": "45Sc", "quadrupole_coupling_size_MHz": 5.86, "highest_NQR_line_MHz": 1.25}, "Ni": {"Vzz_1e21_V_per_m2": 2.25, "asymmetry": 0.0, "isotope": "61Ni", "quadrupole_coupling_size_MHz": 8.82, "highest_NQR_line_MHz": 4.41}, "Pd": {"Vzz_1e21_V_per_m2": 7.33, "asymmetry": 0.0, "isotope": "105Pd", "quadrupole_coupling_size_MHz": 117, "highest_NQR_line_MHz": 35.1}, "Sn": {"Vzz_1e21_V_per_m2": -11.1, "asymmetry": 0.83}}}, "ground_state": {"method": "r²SCAN", "program": "our DFT code", "energy_above_hull_meV_per_atom": 45, "magnetic_order": "none"}, "notes_on_the_results": {"notes": ["Among the atoms of Sc, Vzz lies along 3 different directions.", "At Ni, Pd and Sn, a coarser mesh of k-points may change the gradient by up to a quarter, or by 0.04 × 10²¹ V/m² where it is small.", "Where the asymmetry is near 1, Vzz's sign and axis say little."]}, "run_times": {"this_property": ["Our DFT code, r²SCAN single point with electric field gradients (9 atoms, 2,783 k-points): 21 s on 16 vCPUs (AMD EPYC).", "Our DFT code, r²SCAN single point with electric field gradients (9 atoms, 1,458 k-points): 38 s on 4 vCPUs (AMD EPYC).", "Together these used 8.1 vCPU-minutes."]}}